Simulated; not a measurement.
{"formula": "SrIr3Zn2", "space_group": "P6/mmm", "property": "orbital make-up of the electronic states", "method": {"name": "r²SCAN, with Löwdin's projections of the states", "program": "our DFT code", "known_error": "In our tests on 61 crystals, our DFT code and VASP agreed within 0.05 eV on a centre and 1 point on a share nine times in ten, but another choice of orbitals often changes a share by 10 to 60% of itself, and typically moves a centre by 0.1 eV, or by 0.3 for an early metal's d and 0.7 for a metal's p."}, "notes": ["Our DFT code projects the states on free atoms' orbitals, made orthogonal by Löwdin's method, and our own script averages over energy, so counts and shares are approximate.", "A shell's centre is the mean energy of the middle 80% of its filled states, over all its element's atoms, and its marks are the means around their 10% and 90% points. Its count includes its share of the bonds, so a formally empty shell has one too.", "In our tests against measurement (in arXiv:1505.05245 and arXiv:2007.11150), r²SCAN put the d states of Zn and Cd 1.6 to 3.2 eV too high.", "Energies are from the Fermi level, and states are counted down to −12 eV, or −17 for Zn 3d. A shell may have gaps between its marks, so its centre is a mean and needn't be a level. Weight in a distant band can pull a mark far out, and the centre too.", "Densities of states are of both spins, and are converged to about 5%, except beside narrow peaks and in dips. Those at the Fermi level are averaged over about 0.1 eV, so beside a steep edge they take in its tail.", "The rest of the states lies in shells that aren't named, such as most elements' outer s, or in no orbital, as between the atoms. Most metals' empty p shells aren't projected on, so their neighbours' counts and shares take in part of that weight.", "The empty d shell of Sr is projected on for the shares, and not for the counts.", "The d shell of Sr is wide enough to take in part of the neighbours' states, so its weight at the Fermi level can be too high.", "These states are calculated without spin–orbit coupling, which would split Ir 5d."], "caution": "The crystal's structure or ground state is in some doubt; see the notes after the results.", "values": {"filled_shells": {"Ir 5d": {"electrons_per_atom": 8.3, "centre_eV": -2.44, "lower_mark_eV": -5.0, "upper_mark_eV": -0.5}, "Zn 3d": {"electrons_per_atom": 9.9, "centre_eV": -7.33, "lower_mark_eV": -7.6, "upper_mark_eV": -6.6}}, "states_at_the_fermi_level_per_eV_per_atom": 0.87, "mean_states_per_eV_per_atom_in_ranges_from_the_fermi_level": {"−1.5 to 0 eV": 0.93, "−0.3 to 0 eV": 0.9, "0 to 0.3 eV": 0.65, "0 to 1.5 eV": 0.46}, "shares_at_the_fermi_level_percent": {"Ir 5d": 88, "Sr 4d": 3, "Zn 3d": 1, "the rest": 8}, "states_at_the_fermi_level_per_eV_per_atom_of_its_element": {"Sr 4d": 0.13, "Ir 5d": 1.53, "Zn 3d": 0.036}}, "structure": {"cell": {"a": 5.449, "c": 4.073}, "sites": [["Sr", "1a", 0, 0, 0], ["Ir", "3g", 0.5, 0, 0.5], ["Zn", "2c", "1/3", "2/3", 0]], "relaxed_in": "r²SCAN", "starting_structure": "a calculated one from the Alexandria database"}, "ground_state": {"method": "r²SCAN", "program": "our DFT code", "energy_above_hull_meV_per_atom": 31, "magnetic_order": "ferromagnetic"}, "notes_on_the_results": {"notes": ["Within 1.5 eV of the Fermi level the density of states, per eV and atom and averaged over about 0.1 eV, is highest (1.13) at −0.40 eV. Within 1.5 eV of the Fermi level it is lowest (0.32) at +1.25 eV.", "The remaining notes are on the crystal's structure and ground state.", "DFT often gives a metal weak moments that the real one lacks, so this one's may not be real.", "The moments vanish in a run with spin–orbit coupling, so the magnetic order that is given may exist only without it."]}, "run_times": {"this_property": ["Our DFT code, r²SCAN single point with density of states, 2 runs (6 atoms, 576 k-points, 3,136-point k-mesh for the density of states, spin-polarised): 20 to 22 s each on 16 vCPUs (AMD EPYC).", "Of these, the runs added for the analysis of the shells (methods run: r²SCAN) used 5.9 vCPU-minutes.", "Of these, the runs added for the analysis of the Fermi level (methods run: r²SCAN) used 5.3 vCPU-minutes.", "A calculation may also rest on runs that weren't added for it."]}}